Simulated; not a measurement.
{"formula": "YTi6Sn4", "space_group": "R-3m", "property": "electron–phonon coupling and superconductivity", "method": {"name": "An attempt at harmonic phonons and their coupling to the electrons by linear response in r²SCAN, without spin–orbit coupling, and then at the isotropic Eliashberg equations, with an assumed μ* of 0.13, the conventional value (arXiv:cond-mat/9604124), which we take at the phonons' root mean square energy", "program": "dft", "known_error": "In our tests on 39 superconductors it gave 0.3 to 5.5 times the measured transition temperature, and typically 1.3 times, on 20 its λ was typically 1.5 times the value inferred from experiment, and a few metals that hardly superconduct, or don't, got transitions of up to 12 K."}, "notes": ["Spin fluctuations are left out, and if they are strong here they would lower the transition, or remove it.", "The remaining notes are on the crystal's structure and ground state.", "r²SCAN can give a metal moments that are too large, or that the real one lacks, and can choose the wrong order."], "caution": "Some of these results are doubtful; see the notes after them.", "structure": {"cell": {"a": 5.808, "c": 22.867}, "sites": [["Y", "3a", 0, 0, 0], ["Ti", "18h", 0.161, 0.839, 0.4379], ["Sn", "6c", 0, 0, 0.1288], ["Sn", "6c", 0, 0, 0.332]], "relaxed_in": "r²SCAN", "starting_structure": "a calculated one from the Open Quantum Materials Database"}, "values": {"electron_phonon_coupling_lambda": null, "superconducting_temperature_K": null}, "ground_state": {"method": "r²SCAN", "program": "dft", "energy_above_hull_meV_per_atom": 0, "magnetic_order": "ferromagnetic"}, "notes_on_the_results": {"notes": ["No value is given. The ground state has moments, which a run in PBEsol didn't keep, and this calculation is of the crystal without them.", "The run's numbers follow all the same. They may be far off.", "The DFT code relaxed the crystal again in r²SCAN, where its volume is 1.7% smaller. Linear response gave its harmonic phonons and their coupling to the electrons, on a mesh that stands for a supercell 12 Å wide. The electrons' smearing of 0.4 eV, with which the phonons were calculated, can hide a weak charge-density wave. For the sums over the Fermi surface, the phonons and their coupling were interpolated onto a much denser mesh.", "Coupling: λ = 0.67, with 1.01 states per eV per atom at r²SCAN's Fermi level. The phonons that couple have a logarithmic mean of 13.3 meV and a root mean square of 18.0 meV, so λ⟨ω²⟩ = 216 meV². That product goes inversely as the mass of the atoms that move, so it weighs light atoms most, and compares the strength of scattering only between crystals of like masses. The highest phonon is 32.3 meV.", "Phonons under 14.8 meV give half of λ. By wavevector, the 44% of the zone that couples most strongly gives half. The three lowest of the 33 branches give 30%. By the atoms that move, Y gives 0.06, Ti gives 0.34 and Sn gives 0.27.", "Transition: the isotropic Eliashberg equations give 3.2 K with an assumed repulsion of μ* = 0.13 at the phonons' root mean square energy, 4.5 K with 0.10 and 2.1 K with 0.16. McMillan's formula gives 3.6 K, and Allen and Dynes's 3.7 K.", "The anisotropic equations, which let the gap vary over the Fermi surface as it can in a clean crystal, and follow the density of states away from the Fermi level, give 3.4 K. At a quarter of that temperature, the middle 90% of the states at the Fermi level have gaps of 0.39 to 0.66 meV, a spread of 53% of their mean.", "The coupling makes the electrons 1 + λ = 1.67 times as heavy, and with that their heat capacity over the temperature is γ = 43.71 mJ/(mol K²) per formula unit. The bands alone give a plasma energy of E = 2.8 eV and a Fermi speed of v = 0.24 × 10⁶ m/s, in the mean over directions. Without defects, the London penetration depth is then ħc√(1 + λ)/E = 91 nm. Mitrović's fit gives a superconducting gap of Δ = 0.489 meV for the isotropic transition, and so a coherence length of ħv/(πΔ(1 + λ)) = 62.5 nm.", "With an eighth of the points on the mesh for the Fermi surface, λ comes out 2% lower, and the transition within 0.1 K. The full mesh's density of states is within 3% of the converged one. The phonons' own mesh wasn't refined."]}, "run_times": {"this_property": ["r²SCAN single point, 2 runs (11 atoms): 10 s (49 k-points) and 33 s (500 k-points) on 4 vCPUs (Intel Xeon).", "r²SCAN relaxation (11 atoms, 196 k-points, 5 steps): 21 s on 16 vCPUs (Intel Xeon).", "r²SCAN DFPT electron–phonon coupling with its ground state, Boltzmann resistivity and Eliashberg equations (11 atoms, 6×6×6 k-mesh, 2×2×2 q-mesh, 14×14×14 fine k- and q-mesh): 26 min on 60 vCPUs (Intel Xeon).", "Together these used 26 vCPU-hours."]}}